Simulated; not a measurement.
{"formula": "SrCaPt2", "space_group": "P-6m2", "property": "plasma frequency and Fermi velocity", "method": {"name": "r²SCAN", "program": "The DFT code and BoltzTraP2 26.3.1", "known_error": "In our tests on 28 metals, its plasma frequencies missed the measured ones by 13% in the median and were mostly too high, most of all in the magnets Fe and FeSn, at 1.7 and 2.6 times the measured."}, "notes": ["BoltzTraP2 interpolated the bands from 2646 irreducible k-points. The sums over the Fermi surface are at 300 K, without spin–orbit coupling. The plasma frequency is Drude's, unscreened. All electrons are taken to have one mean free path λ, which isn't calculated. Correlations that make electrons heavier are left out."], "structure": {"cell": {"a": 4.698, "c": 5.411}, "sites": [["Sr", "1a", 0, 0, 0], ["Ca", "1d", "1/3", "2/3", 0.5], ["Pt", "2i", "2/3", "1/3", 0.2536]], "relaxed_in": "r²SCAN", "starting_structure": "a calculated one from the Open Quantum Materials Database"}, "values": {"plasma_frequency_eV": 3.86, "rms_fermi_velocity_1e5_m_per_s": 6.41, "resistivity_times_mean_free_path_1e-16_ohm_m2": 22.8, "lowest_plasma_frequency_eV": 2.63, "highest_plasma_frequency_eV": 5.55, "resistivity_times_mean_free_path_along_best_axis_1e-16_ohm_m2": 11.9, "resistivity_times_mean_free_path_along_worst_axis_1e-16_ohm_m2": 42.1}, "ground_state": {"method": "r²SCAN", "program": "dft", "energy_above_hull_meV_per_atom": 24, "magnetic_order": "none"}, "notes_on_the_results": {"notes": ["The plasma frequency is 2.63 eV in the ab plane and 5.55 along c, with a root mean square of 3.86. On their own k-mesh, these sums have 0.36 states per eV and atom at the Fermi level.", "The resistivity times λ is 42.1 × 10⁻¹⁶ Ω m² in the ab plane and 11.9 along c, with a harmonic mean of 22.8."]}, "run_times": {"this_property": ["r²SCAN single point with band energies, 7 runs (4 atoms, 648 k-points): from 12 s (bands at 70 k-points) to 22 s (bands at 320 k-points) on 4 vCPUs (AMD EPYC), summing to 2.2 min.", "r²SCAN single point with band energies, 2 runs (4 atoms, 648 k-points): 12 s (bands at 1,040 k-points) and 17 s (bands at 2,646 k-points) on 16 vCPUs.", "BoltzTraP2, band interpolation and Boltzmann transport, 5 runs (4 atoms, 2 bands): from 5 s (70 irreducible k-points) to 78 s (2,646 irreducible k-points) on 4 vCPUs (AMD EPYC), summing to 1.9 min.", "Together these used 24 vCPU-minutes."]}}